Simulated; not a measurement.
{"formula": "Nb4VGe3", "space_group": "I4/mcm", "property": "plasma frequency and Fermi velocity", "method": {"name": "r²SCAN", "program": "The DFT code and BoltzTraP2 26.3.1", "known_error": "In our tests on 28 metals, its plasma frequencies missed the measured ones by 13% in the median and were mostly too high, most of all in the magnets Fe and FeSn, at 1.7 and 2.6 times the measured."}, "notes": ["BoltzTraP2 interpolated the bands from 210 irreducible k-points. The sums over the Fermi surface are at 300 K, without spin–orbit coupling. The plasma frequency is Drude's, unscreened. All electrons are taken to have one mean free path λ, which isn't calculated. Correlations that make electrons heavier are left out.", "These are the figures of the magnetic order that is given, and can change much with that order."], "caution": "The crystal's structure or ground state is in some doubt; see the notes after the results.", "structure": {"cell": {"a": 10.116, "c": 5.017}, "sites": [["Nb", "16k", 0.079, 0.2224, 0], ["V", "4b", 0, 0.5, 0.25], ["Ge", "4a", 0, 0, 0.25], ["Ge", "8h", 0.1582, 0.6582, 0]], "relaxed_in": "r²SCAN", "starting_structure": "a calculated one, made by putting other elements into a structure from the Materials Project or the Crystallography Open Database and relaxing it with the learned potential PET-OMat"}, "values": {"plasma_frequency_eV": 2.25, "rms_fermi_velocity_1e5_m_per_s": 3.28, "resistivity_times_mean_free_path_1e-16_ohm_m2": 35.1, "lowest_plasma_frequency_eV": 2.19, "highest_plasma_frequency_eV": 2.35, "resistivity_times_mean_free_path_along_best_axis_1e-16_ohm_m2": 33.1, "resistivity_times_mean_free_path_along_worst_axis_1e-16_ohm_m2": 36.2}, "ground_state": {"method": "r²SCAN", "program": "dft", "energy_above_hull_meV_per_atom": 0, "magnetic_order": "antiferromagnetic"}, "notes_on_the_results": {"notes": ["The plasma frequency is 2.19 eV in the ab plane and 2.35 along c, with a root mean square of 2.25. On their own k-mesh, these sums have 0.29 states per eV and atom at the Fermi level.", "The resistivity times λ is 36.2 × 10⁻¹⁶ Ω m² in the ab plane and 33.1 along c, with a harmonic mean of 35.1.", "The remaining notes are on the crystal's structure and ground state.", "Only some starts reach its moments, and DFT often gives such a metal moments that the real one lacks, so this one's may not be real."]}, "run_times": {"this_property": ["r²SCAN single point with band energies, 5 runs (16 atoms, 360 k-points, spin-polarised): from 38 s (bands at 42 k-points) to 2.0 min (bands at 320 k-points) on 16 vCPUs (AMD EPYC), summing to 6.6 min.", "BoltzTraP2, band interpolation and Boltzmann transport, 3 runs (16 atoms): from 5 s (16 bands, 42 irreducible k-points) to 6 s (18 bands, 210 irreducible k-points) on 4 vCPUs, summing to 16 s.", "Together these used 1.8 vCPU-hours."]}}